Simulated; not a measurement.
{"material": "Pd₃P on GaN(10-10)", "family": "contacts to nitride semiconductors", "design": {"semiconductor": "GaN", "face": "(10-10)", "contact": "Pd3P"}, "name": "Pd₃P on GaN(10-10)", "semiconductor": "GaN", "semiconductor_face": "(10-10)", "contact": "Pd3P", "contact_structure": "relaxed from COD 1539070", "contact_space_group": "Pnma", "spin": "none, so any magnetic order is left out", "terminating_element": null, "segregated_element": null, "method": "Periodic cells of alternating semiconductor and contact, each with two interfaces and its own orientation of the contact, which takes the strain. The learned potential PET-MAD chose each cell's endings and arrangement. Our DFT code then relaxed all but the semiconductor's middle in r²SCAN (PAW, 480 eV). A barrier joins r²SCAN's Fermi level to the bulk's HSE06 band edges through the electrostatic potential in that middle, with spin–orbit coupling in the valence edge. It and the interface energy are means of the cell's two interfaces. The interface energy is against the bulk semiconductor and the strained contact, whose strain energy is the learned potential's, at the chemical potentials given, which are in the middle of any range that is left free, and against the pure element for any added atoms. That with no reservoir has each cell at the potentials that favour it least, of those that the two crystals allow. A relaxation has settled once its forces are under 0.12 eV/Å and the next step promises under 0.03 eV, or once they are under 0.35 eV/Å and two steps have gained under 0.03 eV.", "check_against_measurements": {"summary": "This method failed its comparison with measurements on such contacts. Against published electron barriers of 13 contacts on GaN and AlN, it was 1.16 eV off (root mean square), though studies of n-type and p-type layers differ by more than that among themselves. Within one study, the difference between two contacts was 1.00 eV off, which is worse than the 0.42 eV of predicting none. AlGaN₂, BN, most compounds and interface energies are unchecked. That comparison came before the search was made to favour stoichiometric faces, and a rerun of most of its cases was still worse than predicting none. The calculated gaps of GaN and AlN are 3.15 and 5.61 eV, against a measured 3.43 (Liu et al., MRS Proceedings) and 6.02 (Physical Review B 82, 075208, 2010). So these values are this method's, and aren't known to be a real contact's.", "properties": {}}, "notes": ["every interface is clean and at 0 K; the search lets the outer 3 to 4 Å of each crystal mix, which for a reactive metal can take up most or all of the contact, as that may be only 11 Å thick", "the search is short and can miss the lowest arrangement, and the barriers have no image lowering or band bending", "the k-mesh is shifted to leave out the zone's centre, so states at a band's very edge aren't sampled; a negative barrier means that the Fermi level lies in the band, and its size is rough", "VASP supplied the band edges' small steps from the k-mesh to the true extrema, and the spin–orbit shift", "in choosing the cells, any more or less N than a stoichiometric face has was priced at whichever end of the semiconductor's range of chemical potentials favours it least"], "electron_barrier_eV": 1.2, "hole_barrier_eV": 1.95, "hse06_band_gap_eV": 3.15, "interface_energy_J_per_m2": 1.64, "interface_energy_with_no_reservoir_J_per_m2": 1.8, "values_are": "means over the cells", "cells_without_a_result": 0, "barrier_standard_error_eV": 0.25, "barrier_standard_error_is": "from these cells' scatter", "chemical_potentials_against_the_elements_eV": {"Ga": -0.65, "N": -0.65, "Pd": -0.35, "P": -1.04}, "cells": [{"contact_face": "(110)", "contact_strains_percent": [-0.2, -0.5], "area_angstrom2": 49.7, "formula": "Ga48N48P12Pd35", "electron_barrier_eV": 1.24, "hole_barrier_eV": 1.91, "interface_energy_J_per_m2": 1.58, "rough_electron_barriers_at_the_semiconductors_upper_and_lower_faces_from_the_field_in_its_middle_eV": [1.19, 1.29], "k_mesh": [6, 4, 1], "largest_force_eV_per_angstrom": 0.06, "relaxation_settled": true, "thickest_mixed_layer_angstrom": 0.0, "contact_atoms": 47, "contact_atoms_over_3.6_angstrom_from_the_semiconductors": 32, "structure_from_the_learned_potential": {"lattice_angstrom": [[0.0, 5.194, 0.0], [-9.565, 0.0, 0.0], [-3.57, 1.795, 36.333]], "species": ["Pd", "Pd", "Pd", "Pd", "Pd", "P", "Pd", "P", "Pd", "Pd", "Pd", "Pd", "Pd", "P", "Ga", "N", "Ga", "Ga", "N", "N", "N", "Ga", "N", "Ga", "N", "Ga", "Ga", "N", "Ga", "N", "Ga", "N", "N", "N", "N", "Ga", "Ga", "Ga", "Ga", "N", "Ga", "N", "Ga", "N", "Ga", "N", "Ga", "N", "Ga", "N", "Ga", "N", "Ga", "N", "Ga", "N", "Ga", "N", "Ga", "N", "Ga", "N", "Ga", "N", "Ga", "N", "Ga", "N", "Ga", "N", "Ga", "N", "Ga", "N", "Ga", "N", "Ga", "N", "Ga", "N", "Ga", "N", "Ga", "N", "Ga", "N", "Ga", "Ga", "Ga", "N", "N", "N", "N", "Ga", "N", "Ga", "Ga", "N", "Ga", "N", "N", "Ga", "Ga", "N", "N", "N", "Ga", "Ga", "N", "Ga", "P", "Pd", "Pd", "Pd", "Pd", "P", "Pd", "Pd", "P", "Pd", "Pd", "Pd", "Pd", "P", "Pd", "Pd", "P", "Pd", "Pd", "Pd", "Pd", "P", "Pd", "Pd", "P", "Pd", "Pd", "Pd", "Pd", "P", "Pd", "Pd", "P"], "cartesian_positions_angstrom": [[-8.037, 4.058, -14.854], [-5.065, 4.187, -14.767], [-3.501, 1.366, -14.727], [-6.331, 1.669, -14.607], [-0.751, 2.42, -14.179], [-8.462, 1.045, -14.029], [-2.902, 3.898, -13.08], [-4.682, 0.418, -12.836], [-6.874, 5.036, -12.501], [-0.182, 4.959, -12.476], [-5.209, 2.532, -12.171], [-2.472, 1.196, -12.164], [-8.408, 2.387, -12.044], [-1.179, 2.99, -11.696], [-8.008, 5.166, -10.167], [-4.79, 3.232, -10.124], [-4.818, 5.133, -10.092], [-1.564, 0.084, -10.098], [-7.99, 3.234, -10.055], [-1.527, 3.281, -10.024], [-6.398, 0.633, -9.233], [-6.381, 2.587, -9.244], [-3.214, 0.634, -9.219], [-3.225, 2.591, -9.236], [-9.553, 0.655, -9.155], [-9.49, 2.592, -9.084], [-6.386, 5.179, -7.369], [-6.379, 3.225, -7.372], [-3.195, 5.18, -7.349], [-3.184, 3.225, -7.386], [-9.563, 5.188, -7.316], [-9.565, 3.241, -7.286], [-1.608, 0.637, -6.439], [-4.79, 0.635, -6.454], [-7.963, 0.64, -6.434], [-4.786, 2.594, -6.453], [-7.949, 2.595, -6.415], [-1.61, 2.591, -6.423], [-4.784, -0.0, -4.6], [-4.781, 3.235, -4.61], [-1.596, -0.001, -4.589], [-1.599, 3.239, -4.594], [-7.968, -0.0, -4.589], [-7.968, 3.241, -4.588], [-6.377, 2.599, -3.682], [-6.377, 0.642, -3.682], [-3.188, 2.599, -3.682], [-3.188, 0.642, -3.682], [0.0, 2.599, -3.682], [0.0, 0.642, -3.682], [-3.188, 0.002, -1.841], [-3.188, 3.239, -1.841], [0.0, 0.002, -1.841], [0.0, 3.239, -1.841], [-6.377, 0.002, -1.841], [-6.377, 3.239, -1.841], [-4.783, 2.599, -0.92], [-4.783, 0.642, -0.92], [-1.594, 2.599, -0.92], [-1.594, 0.642, -0.92], [-7.971, 2.599, -0.92], [-7.971, 0.642, -0.92], [-1.594, 0.002, 0.92], [-1.594, 3.239, 0.92], [-7.971, 0.002, 0.92], [-7.971, 3.239, 0.92], [-4.783, 0.002, 0.92], [-4.783, 3.239, 0.92], [-3.188, 2.599, 1.841], [-3.188, 0.642, 1.841], [0.0, 2.599, 1.841], [0.0, 0.642, 1.841], [-6.377, 2.599, 1.841], [-6.377, 0.642, 1.841], [0.0, 0.002, 3.682], [0.0, 3.239, 3.682], [-6.377, 0.002, 3.682], [-6.377, 3.239, 3.682], [-3.188, 0.002, 3.682], [-3.188, 3.239, 3.682], [-1.597, 2.599, 4.583], [-1.595, 0.646, 4.59], [-7.966, 2.598, 4.586], [-7.966, 0.644, 4.596], [-4.784, 2.6, 4.603], [-4.786, 0.64, 4.617], [-1.61, 5.199, 6.417], [-7.949, 5.192, 6.423], [-4.783, 5.199, 6.461], [-1.604, 3.244, 6.425], [-7.956, 3.241, 6.433], [-4.794, 3.239, 6.462], [-9.551, 0.651, 7.297], [-0.001, 2.598, 7.295], [-3.184, 0.64, 7.364], [-3.186, 2.593, 7.35], [-6.385, 2.592, 7.37], [-6.389, 0.634, 7.413], [-0.053, 5.199, 9.096], [-9.566, 3.259, 9.122], [-3.187, 3.264, 9.204], [-3.173, 5.21, 9.24], [-6.334, 5.187, 9.263], [-6.405, 3.236, 9.256], [-1.557, 0.689, 10.008], [-4.763, 0.667, 10.085], [-4.769, 2.577, 10.078], [-1.572, 2.609, 10.086], [-8.009, 0.652, 10.154], [-8.026, 2.669, 10.146], [-8.363, 5.244, 11.714], [-1.062, 0.721, 12.13], [-4.262, 0.515, 12.196], [-9.101, 3.208, 12.311], [-2.409, 3.363, 12.392], [-4.617, 2.778, 12.583], [-6.536, 4.208, 12.853], [-8.427, 0.838, 13.854], [-0.855, 2.197, 14.0], [-5.858, 1.842, 14.379], [-3.015, 1.584, 14.52], [-4.285, 4.223, 14.601], [-1.29, 4.417, 14.715], [-6.443, 4.91, 15.103], [-8.306, 3.37, 15.199], [-0.822, 1.718, 16.267], [-2.661, 0.108, 16.344], [-7.828, 0.614, 16.717], [-4.859, 0.726, 16.833], [-6.151, 3.342, 16.93], [-3.234, 3.166, 17.042], [-8.358, 2.764, 17.45], [-0.67, 4.296, 17.573], [-2.701, 0.72, 18.605], [-4.537, 2.247, 18.723], [-0.115, 1.866, 19.148], [-6.761, 1.709, 19.134], [-8.073, 4.353, 19.266], [-5.081, 4.406, 19.347], [-0.716, 4.911, 19.837], [-2.513, 3.289, 19.969], [-4.654, 1.632, 20.969], [-6.483, 0.098, 20.946]]}, "structure_relaxed_in_r2scan": {"lattice_angstrom": [[0.0, 5.194, 0.0], [-9.565, 0.0, 0.0], [-3.532, 1.829, 36.301]], "species": ["Pd", "Pd", "Pd", "Pd", "Pd", "P", "Pd", "P", "Pd", "Pd", "Pd", "Pd", "Pd", "P", "Ga", "N", "Ga", "Ga", "N", "N", "N", "Ga", "N", "Ga", "N", "Ga", "Ga", "N", "Ga", "N", "Ga", "N", "N", "N", "N", "Ga", "Ga", "Ga", "Ga", "N", "Ga", "N", "Ga", "N", "Ga", "N", "Ga", "N", "Ga", "N", "Ga", "N", "Ga", "N", "Ga", "N", "Ga", "N", "Ga", "N", "Ga", "N", "Ga", "N", "Ga", "N", "Ga", "N", "Ga", "N", "Ga", "N", "Ga", "N", "Ga", "N", "Ga", "N", "Ga", "N", "Ga", "N", "Ga", "N", "Ga", "N", "Ga", "Ga", "Ga", "N", "N", "N", "N", "Ga", "N", "Ga", "Ga", "N", "Ga", "N", "N", "Ga", "Ga", "N", "N", "N", "Ga", "Ga", "N", "Ga", "P", "Pd", "Pd", "Pd", "Pd", "P", "Pd", "Pd", "P", "Pd", "Pd", "Pd", "Pd", "P", "Pd", "Pd", "P", "Pd", "Pd", "Pd", "Pd", "P", "Pd", "Pd", "P", "Pd", "Pd", "Pd", "Pd", "P", "Pd", "Pd", "P"], "cartesian_positions_angstrom": [[-8.054, 4.062, -14.852], [-5.085, 4.199, -14.78], [-3.5, 1.303, -14.736], [-6.331, 1.677, -14.584], [-0.761, 2.374, -14.147], [-8.454, 1.037, -13.994], [-2.936, 3.912, -13.059], [-4.684, 0.402, -12.82], [-6.883, 5.014, -12.508], [-0.194, 4.962, -12.476], [-5.224, 2.497, -12.116], [-2.493, 1.236, -12.165], [-8.437, 2.409, -12.029], [-1.212, 3.028, -11.691], [-7.993, 5.184, -10.179], [-4.795, 3.268, -10.093], [-4.819, 5.167, -10.123], [-1.559, 0.111, -10.128], [-7.988, 3.256, -10.035], [-1.534, 3.303, -10.013], [-6.392, 0.656, -9.221], [-6.382, 2.608, -9.234], [-3.209, 0.661, -9.221], [-3.229, 2.61, -9.231], [-9.547, 0.67, -9.159], [-9.494, 2.606, -9.093], [-6.384, 5.194, -7.374], [-6.378, 3.242, -7.354], [-3.194, 5.198, -7.364], [-3.184, 3.244, -7.374], [-9.56, 5.199, -7.329], [-9.566, 3.252, -7.284], [-1.605, 0.647, -6.439], [-4.786, 0.645, -6.448], [-7.963, 0.649, -6.43], [-4.785, 2.603, -6.452], [-7.952, 2.603, -6.417], [-1.609, 2.601, -6.427], [-4.784, 0.002, -4.606], [-4.78, 3.238, -4.604], [-1.597, 0.002, -4.598], [-1.598, 3.242, -4.59], [-7.968, 0.002, -4.596], [-7.969, 3.243, -4.582], [-6.377, 2.599, -3.682], [-6.377, 0.642, -3.682], [-3.188, 2.599, -3.682], [-3.188, 0.642, -3.682], [0.0, 2.599, -3.682], [0.0, 0.642, -3.682], [-3.188, 0.002, -1.841], [-3.188, 3.239, -1.841], [0.0, 0.002, -1.841], [0.0, 3.239, -1.841], [-6.377, 0.002, -1.841], [-6.377, 3.239, -1.841], [-4.783, 2.599, -0.92], [-4.783, 0.642, -0.92], [-1.594, 2.599, -0.92], [-1.594, 0.642, -0.92], [-7.971, 2.599, -0.92], [-7.971, 0.642, -0.92], [-1.594, 0.002, 0.92], [-1.594, 3.239, 0.92], [-7.971, 0.002, 0.92], [-7.971, 3.239, 0.92], [-4.783, 0.002, 0.92], [-4.783, 3.239, 0.92], [-3.188, 2.599, 1.841], [-3.188, 0.642, 1.841], [0.0, 2.599, 1.841], [0.0, 0.642, 1.841], [-6.377, 2.599, 1.841], [-6.377, 0.642, 1.841], [0.0, 0.002, 3.682], [0.0, 3.239, 3.682], [-6.377, 0.002, 3.682], [-6.377, 3.239, 3.682], [-3.188, 0.002, 3.682], [-3.188, 3.239, 3.682], [-1.598, 2.599, 4.59], [-1.594, 0.646, 4.585], [-7.967, 2.597, 4.592], [-7.966, 0.643, 4.592], [-4.785, 2.599, 4.609], [-4.787, 0.64, 4.611], [-1.61, 5.2, 6.42], [-7.952, 5.193, 6.426], [-4.786, 5.2, 6.462], [-1.606, 3.246, 6.421], [-7.959, 3.241, 6.429], [-4.796, 3.24, 6.456], [-9.551, 0.654, 7.293], [-0.004, 2.601, 7.308], [-3.186, 0.649, 7.348], [-3.188, 2.599, 7.36], [-6.388, 2.597, 7.379], [-6.39, 0.641, 7.401], [-0.057, 5.199, 9.1], [-9.574, 3.264, 9.125], [-3.193, 3.27, 9.198], [-3.177, 5.217, 9.232], [-6.332, 5.19, 9.258], [-6.408, 3.245, 9.245], [-1.563, 0.703, 9.986], [-4.764, 0.678, 10.068], [-4.775, 2.586, 10.097], [-1.583, 2.612, 10.102], [-8.007, 0.664, 10.15], [-8.026, 2.683, 10.161], [-8.365, 5.264, 11.709], [-1.072, 0.775, 12.13], [-4.248, 0.527, 12.201], [-9.062, 3.227, 12.343], [-2.347, 3.434, 12.411], [-4.58, 2.845, 12.531], [-6.551, 4.211, 12.825], [-8.445, 0.841, 13.856], [-0.812, 2.242, 14.013], [-5.856, 1.878, 14.317], [-2.992, 1.598, 14.49], [-4.288, 4.225, 14.61], [-1.282, 4.442, 14.74], [-6.449, 4.974, 15.064], [-8.292, 3.384, 15.211], [-0.824, 1.693, 16.263], [-2.691, 0.124, 16.323], [-7.826, 0.611, 16.724], [-4.86, 0.827, 16.784], [-6.154, 3.43, 16.952], [-3.209, 3.187, 17.044], [-8.337, 2.747, 17.445], [-0.652, 4.272, 17.566], [-2.692, 0.751, 18.578], [-4.518, 2.292, 18.727], [-0.113, 1.885, 19.13], [-6.729, 1.684, 19.092], [-8.056, 4.33, 19.268], [-5.043, 4.443, 19.336], [-0.702, 4.935, 19.819], [-2.489, 3.317, 19.972], [-4.642, 1.603, 20.948], [-6.475, 0.076, 20.945]]}}, {"contact_face": "(010)", "contact_strains_percent": [6.0, -0.5], "area_angstrom2": 33.1, "formula": "Ga32N32P10Pd30", "electron_barrier_eV": 1.61, "hole_barrier_eV": 1.55, "interface_energy_J_per_m2": 1.52, "k_mesh": [6, 4, 1], "largest_force_eV_per_angstrom": 0.08, "relaxation_settled": true, "thickest_mixed_layer_angstrom": 0.0, "contact_atoms": 40, "contact_atoms_over_3.6_angstrom_from_the_semiconductors": 32, "structure_from_the_learned_potential": {"lattice_angstrom": [[0.0, 5.194, 0.0], [-6.377, 0.0, 0.0], [0.02, 2.602, 40.792]], "species": ["Pd", "Pd", "P", "P", "Pd", "Pd", "Pd", "Pd", "Ga", "Ga", "N", "N", "N", "N", "Ga", "Ga", "Ga", "Ga", "N", "N", "N", "N", "Ga", "Ga", "Ga", "N", "Ga", "N", "Ga", "N", "Ga", "N", "Ga", "N", "Ga", "N", "Ga", "N", "Ga", "N", "Ga", "N", "Ga", "N", "Ga", "N", "Ga", "N", "Ga", "N", "Ga", "N", "Ga", "N", "Ga", "N", "Ga", "Ga", "N", "N", "N", "N", "Ga", "Ga", "Ga", "Ga", "N", "N", "N", "N", "Ga", "Ga", "Pd", "Pd", "Pd", "Pd", "P", "P", "Pd", "Pd", "Pd", "Pd", "Pd", "P", "Pd", "P", "Pd", "Pd", "Pd", "Pd", "Pd", "Pd", "P", "P", "Pd", "Pd", "Pd", "Pd", "Pd", "P", "Pd", "P", "Pd", "Pd"], "cartesian_positions_angstrom": [[-1.808, 2.822, -14.637], [-5.056, 1.863, -14.538], [-3.052, 1.33, -13.256], [-6.346, 3.429, -13.231], [-4.35, 4.68, -12.777], [-0.938, 0.337, -12.661], [-1.869, 2.891, -12.005], [-4.78, 2.164, -11.872], [-4.775, 5.177, -10.177], [-1.574, 5.197, -10.086], [-4.794, 3.248, -10.026], [-1.607, 3.292, -9.96], [-3.186, 0.65, -9.232], [-6.353, 0.653, -9.22], [-0.006, 2.603, -9.178], [-3.204, 2.601, -9.166], [-3.188, 5.186, -7.367], [-6.37, 5.186, -7.36], [-0.0, 3.234, -7.329], [-3.195, 3.235, -7.323], [-1.593, 0.639, -6.452], [-4.779, 0.64, -6.447], [-1.595, 2.598, -6.427], [-4.786, 2.598, -6.422], [-4.782, 0.001, -4.601], [-4.784, 3.239, -4.589], [-1.594, 0.001, -4.603], [-1.595, 3.239, -4.592], [0.0, 2.599, -3.682], [0.0, 0.642, -3.682], [-3.188, 2.599, -3.682], [-3.188, 0.642, -3.682], [-3.188, 0.002, -1.841], [-3.188, 3.239, -1.841], [0.0, 0.002, -1.841], [0.0, 3.239, -1.841], [-4.783, 2.599, -0.92], [-4.783, 0.642, -0.92], [-1.594, 2.599, -0.92], [-1.594, 0.642, -0.92], [-1.594, 0.002, 0.92], [-1.594, 3.239, 0.92], [-4.783, 0.002, 0.92], [-4.783, 3.239, 0.92], [-3.188, 2.599, 1.841], [-3.188, 0.642, 1.841], [0.0, 2.599, 1.841], [0.0, 0.642, 1.841], [0.0, 0.002, 3.682], [0.0, 3.239, 3.682], [-3.188, 0.002, 3.682], [-3.188, 3.239, 3.682], [-1.594, 2.6, 4.604], [-1.595, 0.644, 4.592], [-4.781, 2.6, 4.601], [-4.784, 0.644, 4.588], [-4.786, 5.201, 6.422], [-1.595, 5.202, 6.427], [-4.778, 3.244, 6.446], [-1.592, 3.243, 6.452], [-3.195, 0.647, 7.322], [-0.0, 0.647, 7.328], [-6.368, 2.598, 7.36], [-3.187, 2.599, 7.367], [-3.204, 5.21, 9.166], [-0.006, 5.213, 9.178], [-6.351, 3.263, 9.22], [-3.185, 3.26, 9.231], [-1.607, 0.711, 9.959], [-4.795, 0.665, 10.026], [-1.572, 2.614, 10.086], [-4.773, 2.594, 10.174], [-4.779, 4.773, 11.871], [-1.864, 0.303, 12.004], [-0.938, 2.944, 12.666], [-4.349, 2.096, 12.773], [-6.342, 0.844, 13.228], [-3.05, 3.938, 13.253], [-5.045, 4.471, 14.538], [-1.791, 0.226, 14.634], [-6.061, 1.893, 15.364], [-2.873, 2.814, 15.354], [-3.731, 0.397, 16.804], [-1.523, 1.256, 16.804], [-0.52, 4.278, 16.835], [-4.711, 3.432, 16.762], [-2.838, 2.849, 18.114], [-6.014, 1.823, 18.129], [-1.835, 0.25, 19.037], [-5.015, 4.423, 19.036], [-0.959, 2.972, 20.392], [-4.135, 1.697, 20.392], [-6.328, 0.814, 20.394], [-3.147, 3.853, 20.394], [-1.829, 0.25, 21.753], [-5.014, 4.424, 21.755], [-6.012, 1.826, 22.656], [-2.836, 2.847, 22.67], [-3.727, 0.397, 23.985], [-1.519, 1.259, 23.983], [-0.515, 4.28, 23.955], [-4.707, 3.432, 24.026], [-2.864, 2.819, 25.426], [-6.052, 1.889, 25.422]]}, "structure_relaxed_in_r2scan": {"lattice_angstrom": [[0.0, 5.194, 0.0], [-6.377, 0.0, 0.0], [0.042, 2.605, 40.781]], "species": ["Pd", "Pd", "P", "P", "Pd", "Pd", "Pd", "Pd", "Ga", "Ga", "N", "N", "N", "N", "Ga", "Ga", "Ga", "Ga", "N", "N", "N", "N", "Ga", "Ga", "Ga", "N", "Ga", "N", "Ga", "N", "Ga", "N", "Ga", "N", "Ga", "N", "Ga", "N", "Ga", "N", "Ga", "N", "Ga", "N", "Ga", "N", "Ga", "N", "Ga", "N", "Ga", "N", "Ga", "N", "Ga", "N", "Ga", "Ga", "N", "N", "N", "N", "Ga", "Ga", "Ga", "Ga", "N", "N", "N", "N", "Ga", "Ga", "Pd", "Pd", "Pd", "Pd", "P", "P", "Pd", "Pd", "Pd", "Pd", "Pd", "P", "Pd", "P", "Pd", "Pd", "Pd", "Pd", "Pd", "Pd", "P", "P", "Pd", "Pd", "Pd", "Pd", "Pd", "P", "Pd", "P", "Pd", "Pd"], "cartesian_positions_angstrom": [[-1.875, 2.779, -14.65], [-5.058, 1.866, -14.548], [-3.097, 1.285, -13.262], [-6.405, 3.368, -13.286], [-4.573, 4.788, -12.774], [-1.052, 0.233, -12.728], [-1.872, 2.794, -11.982], [-4.786, 2.241, -11.881], [-4.766, 5.196, -10.159], [-1.565, 5.205, -10.111], [-4.773, 3.276, -10.01], [-1.591, 3.305, -9.956], [-3.171, 0.661, -9.228], [-6.351, 0.666, -9.219], [0.01, 2.618, -9.182], [-3.188, 2.615, -9.162], [-3.179, 5.191, -7.367], [-6.366, 5.19, -7.362], [0.008, 3.242, -7.326], [-3.185, 3.242, -7.316], [-1.586, 0.645, -6.45], [-4.773, 0.644, -6.448], [-1.586, 2.602, -6.426], [-4.779, 2.6, -6.423], [-4.781, 0.001, -4.601], [-4.783, 3.24, -4.588], [-1.593, 0.002, -4.603], [-1.593, 3.241, -4.59], [0.0, 2.599, -3.682], [0.0, 0.642, -3.682], [-3.188, 2.599, -3.682], [-3.188, 0.642, -3.682], [-3.188, 0.002, -1.841], [-3.188, 3.239, -1.841], [0.0, 0.002, -1.841], [0.0, 3.239, -1.841], [-4.783, 2.599, -0.92], [-4.783, 0.642, -0.92], [-1.594, 2.599, -0.92], [-1.594, 0.642, -0.92], [-1.594, 0.002, 0.92], [-1.594, 3.239, 0.92], [-4.783, 0.002, 0.92], [-4.783, 3.239, 0.92], [-3.188, 2.599, 1.841], [-3.188, 0.642, 1.841], [0.0, 2.599, 1.841], [0.0, 0.642, 1.841], [0.0, 0.002, 3.682], [0.0, 3.239, 3.682], [-3.188, 0.002, 3.682], [-3.188, 3.239, 3.682], [-1.593, 2.599, 4.603], [-1.593, 0.644, 4.59], [-4.781, 2.598, 4.601], [-4.782, 0.644, 4.588], [-4.778, 5.2, 6.423], [-1.586, 5.201, 6.427], [-4.772, 3.243, 6.448], [-1.585, 3.244, 6.45], [-3.184, 0.649, 7.316], [0.009, 0.648, 7.326], [-6.365, 2.597, 7.362], [-3.179, 2.598, 7.368], [-3.187, 5.216, 9.162], [0.011, 5.219, 9.183], [-6.349, 3.268, 9.22], [-3.17, 3.263, 9.228], [-1.59, 0.713, 9.957], [-4.772, 0.685, 10.01], [-1.563, 2.612, 10.111], [-4.764, 2.604, 10.16], [-4.775, 4.851, 11.885], [-1.862, 0.209, 11.985], [-1.038, 2.839, 12.727], [-4.561, 2.205, 12.772], [-6.39, 0.782, 13.286], [-3.082, 3.893, 13.264], [-5.035, 4.476, 14.553], [-1.851, 0.186, 14.654], [-6.121, 1.895, 15.379], [-2.902, 2.767, 15.352], [-3.744, 0.406, 16.819], [-1.534, 1.249, 16.817], [-0.476, 4.3, 16.834], [-4.69, 3.417, 16.775], [-2.834, 2.826, 18.123], [-6.031, 1.849, 18.138], [-1.835, 0.22, 19.034], [-5.004, 4.441, 19.04], [-0.983, 2.956, 20.39], [-4.174, 1.708, 20.39], [-6.346, 0.801, 20.391], [-3.152, 3.843, 20.391], [-1.83, 0.221, 21.751], [-4.998, 4.446, 21.744], [-6.026, 1.854, 22.644], [-2.831, 2.826, 22.656], [-3.735, 0.41, 23.966], [-1.524, 1.253, 23.967], [-0.466, 4.303, 23.951], [-4.68, 3.421, 24.008], [-2.884, 2.774, 25.426], [-6.106, 1.896, 25.402]]}}, {"contact_face": "(010)", "contact_strains_percent": [5.8, -0.4], "area_angstrom2": 66.2, "formula": "Ga64N64P25Pd65", "electron_barrier_eV": 0.75, "hole_barrier_eV": 2.4, "interface_energy_J_per_m2": 1.82, "rough_electron_barriers_at_the_semiconductors_upper_and_lower_faces_from_the_field_in_its_middle_eV": [0.93, 0.57], "k_mesh": [4, 4, 1], "largest_force_eV_per_angstrom": 0.1, "relaxation_settled": true, "thickest_mixed_layer_angstrom": 0.0, "contact_atoms": 90, "contact_atoms_over_3.6_angstrom_from_the_semiconductors": 70, "structure_from_the_learned_potential": {"lattice_angstrom": [[3.188, 5.194, 0.0], [-9.565, 5.194, 0.0], [-1.248, 2.836, 42.983]], "species": ["Pd", "Pd", "Pd", "Pd", "Pd", "Pd", "Pd", "Pd", "Pd", "P", "Pd", "Pd", "P", "Pd", "P", "P", "P", "N", "Ga", "Ga", "N", "Ga", "N", "N", "Ga", "N", "Ga", "Ga", "N", "Ga", "N", "N", "Ga", "N", "N", "Ga", "Ga", "N", "Ga", "Ga", "N", "N", "N", "N", "N", "Ga", "Ga", "Ga", "Ga", "Ga", "N", "Ga", "N", "Ga", "N", "Ga", "N", "Ga", "N", "Ga", "N", "Ga", "N", "Ga", "N", "Ga", "N", "Ga", "N", "Ga", "N", "Ga", "N", "Ga", "N", "Ga", "N", "Ga", "N", "Ga", "N", "Ga", "N", "Ga", "N", "Ga", "N", "Ga", "N", "Ga", "N", "Ga", "N", "Ga", "N", "Ga", "N", "Ga", "N", "Ga", "N", "Ga", "N", "Ga", "N", "Ga", "N", "Ga", "N", "Ga", "N", "Ga", "N", "Ga", "Ga", "Ga", "N", "Ga", "N", "N", "N", "N", "N", "Ga", "Ga", "Ga", "Ga", "N", "N", "Ga", "N", "Ga", "N", "N", "Ga", "N", "Ga", "N", "Ga", "N", "Ga", "Ga", "Ga", "N", "N", "Pd", "P", "P", "Pd", "Pd", "P", "Pd", "P", "Pd", "Pd", "Pd", "Pd", "Pd", "Pd", "Pd", "Pd", "Pd", "P", "P", "Pd", "Pd", "P", "P", "Pd", "Pd", "Pd", "Pd", "Pd", "Pd", "Pd", "Pd", "Pd", "Pd", "Pd", "Pd", "Pd", "Pd", "P", "P", "P", "P", "Pd", "Pd", "Pd", "Pd", "Pd", "Pd", "Pd", "Pd", "P", "P", "Pd", "Pd", "P", "P", "Pd", "Pd", "Pd", "Pd", "Pd", "Pd", "Pd", "Pd", "Pd", "Pd", "Pd", "Pd", "Pd", "Pd", "P", "P", "P", "P"], "cartesian_positions_angstrom": [[-7.533, 4.287, -14.765], [-2.146, 4.586, -14.683], [-7.129, 7.246, -14.681], [-2.933, 1.624, -14.59], [-4.737, 3.804, -13.651], [0.568, 4.175, -13.528], [-4.608, 6.84, -13.525], [-0.018, 1.481, -13.254], [-6.283, 9.143, -12.845], [1.13, 6.078, -12.346], [-1.376, 5.986, -12.386], [-7.1, 5.598, -12.357], [-3.579, 5.207, -12.283], [-2.08, 3.226, -12.246], [-7.922, 7.81, -11.973], [-4.292, 8.438, -11.822], [-2.088, 7.998, -11.672], [1.56, 3.172, -10.274], [1.566, 5.212, -10.197], [-4.711, 5.245, -10.127], [-4.728, 8.41, -10.108], [-7.93, 5.243, -10.098], [-4.861, 3.255, -10.074], [-1.642, 3.266, -10.071], [-1.589, 5.174, -10.043], [-0.004, 0.599, -9.261], [-0.064, 2.569, -9.272], [-6.383, 7.779, -9.254], [-6.324, 5.837, -9.188], [-3.172, 2.572, -9.201], [0.017, 5.82, -9.169], [-3.171, 5.842, -9.106], [-3.205, 7.76, -9.053], [-6.38, 8.425, -7.426], [0.006, 3.208, -7.417], [-6.38, 10.383, -7.372], [0.004, 5.167, -7.336], [-3.213, 3.215, -7.36], [-6.356, 5.205, -7.317], [-3.188, 5.162, -7.291], [-3.191, 8.452, -7.294], [-7.975, 5.833, -6.464], [1.603, 5.821, -6.453], [-1.585, 5.816, -6.423], [-4.778, 5.846, -6.418], [-7.976, 7.788, -6.46], [-1.591, 2.584, -6.451], [-4.803, 7.797, -6.418], [-1.587, 7.769, -6.402], [-1.591, 5.183, -4.577], [-1.593, 3.229, -4.618], [1.597, 5.193, -4.593], [1.595, 3.234, -4.625], [-4.783, 5.193, -4.574], [-4.782, 3.24, -4.592], [-7.973, 5.203, -4.594], [-4.79, 8.442, -4.602], [-3.188, 2.599, -3.682], [0.0, 5.836, -3.682], [0.0, 2.599, -3.682], [0.0, 0.642, -3.682], [-3.188, 7.792, -3.682], [-3.188, 5.836, -3.682], [-6.377, 7.792, -3.682], [-6.377, 5.836, -3.682], [0.0, 5.196, -1.841], [0.0, 3.239, -1.841], [0.0, 0.002, -1.841], [-6.377, 8.433, -1.841], [-3.188, 5.196, -1.841], [-3.188, 3.239, -1.841], [-6.377, 5.196, -1.841], [-3.188, 8.433, -1.841], [-1.594, 2.599, -0.92], [1.594, 5.836, -0.92], [1.594, 2.599, -0.92], [-7.971, 5.836, -0.92], [-4.783, 2.599, -0.92], [-1.594, 5.836, -0.92], [-4.783, 7.792, -0.92], [-4.783, 5.836, -0.92], [1.594, 5.196, 0.92], [1.594, 3.239, 0.92], [-7.971, 5.196, 0.92], [-4.783, 8.433, 0.92], [-1.594, 5.196, 0.92], [-1.594, 3.239, 0.92], [-4.783, 5.196, 0.92], [-4.783, 3.239, 0.92], [0.0, 2.599, 1.841], [0.0, 0.642, 1.841], [-6.377, 7.792, 1.841], [-6.377, 5.836, 1.841], [-3.188, 2.599, 1.841], [0.0, 5.836, 1.841], [-3.188, 7.792, 1.841], [-3.188, 5.836, 1.841], [0.0, 0.002, 3.682], [-6.377, 8.433, 3.682], [-6.377, 5.196, 3.682], [-3.188, 8.433, 3.682], [0.0, 5.196, 3.682], [0.0, 3.239, 3.682], [-3.188, 5.196, 3.682], [-3.188, 3.239, 3.682], [1.592, 2.598, 4.581], [-7.959, 5.837, 4.596], [-4.777, 7.786, 4.588], [-4.787, 5.829, 4.626], [-1.595, 2.604, 4.593], [1.594, 5.844, 4.584], [-4.784, 2.603, 4.6], [-1.604, 5.84, 4.604], [-7.941, 5.184, 6.414], [1.587, 5.206, 6.407], [-1.62, 5.203, 6.438], [1.598, 3.248, 6.421], [-4.782, 5.192, 6.467], [-1.601, 3.246, 6.445], [-4.764, 8.425, 6.441], [-4.79, 3.24, 6.462], [0.033, 0.663, 7.263], [-0.016, 5.832, 7.313], [-6.378, 7.775, 7.295], [0.008, 2.611, 7.333], [-3.188, 2.588, 7.351], [-3.183, 7.795, 7.379], [-3.212, 5.842, 7.42], [-6.379, 5.821, 7.434], [-6.382, 10.417, 9.055], [-6.358, 8.449, 9.1], [-0.032, 5.175, 9.154], [0.008, 3.224, 9.199], [-3.201, 3.242, 9.206], [-3.16, 5.167, 9.264], [-3.171, 8.465, 9.282], [-6.374, 5.216, 9.297], [1.6, 5.861, 9.837], [-1.597, 2.556, 10.09], [-1.581, 5.794, 10.082], [-4.81, 7.881, 10.08], [1.634, 2.748, 10.155], [-1.563, 7.713, 10.12], [-8.036, 5.895, 10.193], [-4.758, 5.88, 10.248], [1.908, 4.843, 11.664], [-8.485, 5.292, 11.788], [-4.86, 5.974, 12.015], [-1.33, 5.251, 12.224], [-5.742, 8.154, 12.338], [-4.207, 2.43, 12.451], [-1.802, 2.279, 12.584], [0.19, 3.583, 12.717], [-6.58, 4.715, 12.873], [-3.227, 7.179, 13.241], [0.834, 1.551, 13.619], [-3.859, 4.425, 13.541], [1.509, 4.798, 14.212], [-0.489, 6.953, 14.684], [-5.933, 6.618, 14.723], [-1.176, 4.026, 14.75], [-5.311, 9.406, 14.834], [-3.268, 3.667, 16.047], [-8.007, 6.13, 16.027], [-0.77, 1.386, 16.119], [-5.682, 3.778, 15.734], [0.397, 5.157, 16.214], [-4.466, 7.713, 16.172], [1.846, 3.162, 16.289], [-2.987, 5.969, 15.898], [-1.215, 3.939, 17.465], [-5.988, 6.412, 17.455], [-0.507, 6.993, 17.431], [-5.307, 9.601, 17.574], [0.632, 1.854, 18.473], [-4.098, 4.436, 18.26], [1.38, 4.938, 18.39], [-3.389, 7.489, 18.308], [-1.621, 5.515, 19.747], [-6.439, 8.056, 19.736], [-2.089, 2.35, 19.736], [-6.802, 4.928, 19.782], [-0.142, 3.686, 19.758], [-4.897, 6.282, 19.719], [-9.248, 5.148, 19.794], [-4.48, 2.594, 19.698], [1.411, 4.877, 21.094], [-3.347, 7.478, 21.045], [0.754, 1.824, 21.187], [-4.047, 4.431, 21.062], [-0.477, 6.964, 22.036], [-5.234, 9.536, 22.005], [-1.176, 3.902, 22.024], [-5.91, 6.503, 22.037], [-3.27, 3.619, 23.406], [-8.03, 6.245, 23.353], [-0.946, 1.274, 23.339], [-5.663, 3.857, 23.335], [0.359, 5.101, 23.369], [-4.408, 7.702, 23.395], [1.943, 3.335, 23.358], [-2.91, 5.89, 23.336], [-1.18, 3.914, 24.756], [-5.958, 6.484, 24.768], [-0.458, 6.964, 24.83], [-5.207, 9.569, 24.758], [0.746, 1.844, 25.506], [-4.052, 4.427, 25.641], [1.427, 4.906, 25.605], [-3.378, 7.471, 25.614], [-1.625, 5.448, 27.128], [-6.386, 8.145, 27.037], [-2.097, 2.453, 27.29], [-6.966, 4.936, 27.213], [-0.148, 3.655, 26.925], [-4.972, 6.254, 26.988], [-9.335, 5.235, 26.968], [-4.549, 2.564, 27.017]]}, "structure_relaxed_in_r2scan": {"lattice_angstrom": [[3.188, 5.194, 0.0], [-9.565, 5.194, 0.0], [-1.264, 2.858, 43.007]], "species": ["Pd", "Pd", "Pd", "Pd", "Pd", "Pd", "Pd", "Pd", "Pd", "P", "Pd", "Pd", "P", "Pd", "P", "P", "P", "N", "Ga", "Ga", "N", "Ga", "N", "N", "Ga", "N", "Ga", "Ga", "N", "Ga", "N", "N", "Ga", "N", "N", "Ga", "Ga", "N", "Ga", "Ga", "N", "N", "N", "N", "N", "Ga", "Ga", "Ga", "Ga", "Ga", "N", "Ga", "N", "Ga", "N", "Ga", "N", "Ga", "N", "Ga", "N", "Ga", "N", "Ga", "N", "Ga", "N", "Ga", "N", "Ga", "N", "Ga", "N", "Ga", "N", "Ga", "N", "Ga", "N", "Ga", "N", "Ga", "N", "Ga", "N", "Ga", "N", "Ga", "N", "Ga", "N", "Ga", "N", "Ga", "N", "Ga", "N", "Ga", "N", "Ga", "N", "Ga", "N", "Ga", "N", "Ga", "N", "Ga", "N", "Ga", "N", "Ga", "N", "Ga", "Ga", "Ga", "N", "Ga", "N", "N", "N", "N", "N", "Ga", "Ga", "Ga", "Ga", "N", "N", "Ga", "N", "Ga", "N", "N", "Ga", "N", "Ga", "N", "Ga", "N", "Ga", "Ga", "Ga", "N", "N", "Pd", "P", "P", "Pd", "Pd", "P", "Pd", "P", "Pd", "Pd", "Pd", "Pd", "Pd", "Pd", "Pd", "Pd", "Pd", "P", "P", "Pd", "Pd", "P", "P", "Pd", "Pd", "Pd", "Pd", "Pd", "Pd", "Pd", "Pd", "Pd", "Pd", "Pd", "Pd", "Pd", "Pd", "P", "P", "P", "P", "Pd", "Pd", "Pd", "Pd", "Pd", "Pd", "Pd", "Pd", "P", "P", "Pd", "Pd", "P", "P", "Pd", "Pd", "Pd", "Pd", "Pd", "Pd", "Pd", "Pd", "Pd", "Pd", "Pd", "Pd", "Pd", "Pd", "P", "P", "P", "P"], "cartesian_positions_angstrom": [[-7.484, 4.312, -14.838], [-2.082, 4.546, -14.686], [-7.124, 7.182, -14.663], [-2.898, 1.63, -14.628], [-4.751, 3.815, -13.677], [0.59, 4.176, -13.531], [-4.501, 6.894, -13.604], [-0.084, 1.497, -13.331], [-6.254, 9.078, -12.92], [1.109, 6.096, -12.325], [-1.38, 5.992, -12.406], [-7.236, 5.596, -12.386], [-3.614, 5.23, -12.3], [-2.108, 3.234, -12.241], [-7.976, 7.829, -11.99], [-4.258, 8.454, -11.816], [-2.081, 8.0, -11.665], [1.558, 3.21, -10.268], [1.561, 5.238, -10.195], [-4.692, 5.261, -10.135], [-4.732, 8.422, -10.097], [-7.934, 5.264, -10.109], [-4.853, 3.276, -10.054], [-1.646, 3.283, -10.027], [-1.584, 5.184, -10.067], [-0.004, 0.623, -9.247], [-0.064, 2.591, -9.269], [-6.392, 7.789, -9.271], [-6.318, 5.854, -9.19], [-3.179, 2.581, -9.194], [0.012, 5.834, -9.157], [-3.159, 5.857, -9.101], [-3.202, 7.771, -9.058], [-6.381, 8.43, -7.423], [0.009, 3.218, -7.397], [-6.379, 10.389, -7.383], [0.002, 5.176, -7.343], [-3.216, 3.223, -7.338], [-6.355, 5.215, -7.336], [-3.184, 5.17, -7.302], [-3.19, 8.458, -7.289], [-7.973, 5.834, -6.459], [1.605, 5.824, -6.446], [-1.585, 5.82, -6.413], [-4.779, 5.848, -6.414], [-7.974, 7.791, -6.463], [-1.591, 2.588, -6.454], [-4.804, 7.8, -6.427], [-1.59, 7.773, -6.4], [-1.591, 5.184, -4.582], [-1.592, 3.229, -4.611], [1.597, 5.193, -4.599], [1.597, 3.234, -4.619], [-4.783, 5.196, -4.582], [-4.784, 3.242, -4.583], [-7.973, 5.203, -4.602], [-4.79, 8.441, -4.6], [-3.188, 2.599, -3.682], [0.0, 5.836, -3.682], [0.0, 2.599, -3.682], [0.0, 0.642, -3.682], [-3.188, 7.792, -3.682], [-3.188, 5.836, -3.682], [-6.377, 7.792, -3.682], [-6.377, 5.836, -3.682], [0.0, 5.196, -1.841], [0.0, 3.239, -1.841], [0.0, 0.002, -1.841], [-6.377, 8.433, -1.841], [-3.188, 5.196, -1.841], [-3.188, 3.239, -1.841], [-6.377, 5.196, -1.841], [-3.188, 8.433, -1.841], [-1.594, 2.599, -0.92], [1.594, 5.836, -0.92], [1.594, 2.599, -0.92], [-7.971, 5.836, -0.92], [-4.783, 2.599, -0.92], [-1.594, 5.836, -0.92], [-4.783, 7.792, -0.92], [-4.783, 5.836, -0.92], [1.594, 5.196, 0.92], [1.594, 3.239, 0.92], [-7.971, 5.196, 0.92], [-4.783, 8.433, 0.92], [-1.594, 5.196, 0.92], [-1.594, 3.239, 0.92], [-4.783, 5.196, 0.92], [-4.783, 3.239, 0.92], [0.0, 2.599, 1.841], [0.0, 0.642, 1.841], [-6.377, 7.792, 1.841], [-6.377, 5.836, 1.841], [-3.188, 2.599, 1.841], [0.0, 5.836, 1.841], [-3.188, 7.792, 1.841], [-3.188, 5.836, 1.841], [0.0, 0.002, 3.682], [-6.377, 8.433, 3.682], [-6.377, 5.196, 3.682], [-3.188, 8.433, 3.682], [0.0, 5.196, 3.682], [0.0, 3.239, 3.682], [-3.188, 5.196, 3.682], [-3.188, 3.239, 3.682], [1.592, 2.597, 4.588], [-7.959, 5.836, 4.59], [-4.776, 7.784, 4.594], [-4.787, 5.828, 4.618], [-1.596, 2.601, 4.597], [1.595, 5.841, 4.578], [-4.785, 2.601, 4.606], [-1.604, 5.839, 4.596], [-7.94, 5.183, 6.418], [1.59, 5.2, 6.41], [-1.62, 5.2, 6.438], [1.598, 3.243, 6.419], [-4.783, 5.19, 6.468], [-1.603, 3.243, 6.434], [-4.761, 8.424, 6.434], [-4.791, 3.238, 6.456], [0.034, 0.659, 7.261], [-0.013, 5.83, 7.296], [-6.374, 7.776, 7.305], [0.002, 2.607, 7.336], [-3.187, 2.584, 7.354], [-3.184, 7.793, 7.39], [-3.212, 5.84, 7.405], [-6.378, 5.821, 7.426], [-6.377, 10.417, 9.067], [-6.349, 8.453, 9.096], [-0.038, 5.18, 9.152], [-0.009, 3.225, 9.183], [-3.194, 3.234, 9.192], [-3.158, 5.16, 9.26], [-3.172, 8.47, 9.267], [-6.367, 5.221, 9.298], [1.599, 5.85, 9.836], [-1.603, 2.546, 10.106], [-1.585, 5.804, 10.056], [-4.803, 7.881, 10.103], [1.621, 2.778, 10.148], [-1.56, 7.719, 10.127], [-8.022, 5.923, 10.194], [-4.756, 5.87, 10.246], [1.929, 4.768, 11.66], [-8.464, 5.293, 11.769], [-4.801, 5.959, 12.032], [-1.309, 5.231, 12.203], [-5.57, 8.187, 12.396], [-4.202, 2.453, 12.424], [-1.808, 2.276, 12.597], [0.197, 3.562, 12.72], [-6.578, 4.764, 12.928], [-3.155, 7.173, 13.338], [0.728, 1.468, 13.605], [-3.846, 4.429, 13.586], [1.545, 4.75, 14.217], [-0.455, 6.906, 14.695], [-5.964, 6.675, 14.718], [-1.17, 4.071, 14.715], [-5.324, 9.396, 14.904], [-3.284, 3.674, 16.008], [-8.056, 6.132, 16.08], [-0.832, 1.421, 16.076], [-5.696, 3.715, 15.739], [0.404, 5.141, 16.208], [-4.472, 7.674, 16.191], [1.772, 3.17, 16.345], [-2.968, 5.954, 15.958], [-1.252, 3.994, 17.436], [-6.056, 6.458, 17.444], [-0.454, 7.012, 17.434], [-5.316, 9.582, 17.628], [0.503, 1.838, 18.49], [-4.236, 4.439, 18.228], [1.364, 4.948, 18.411], [-3.401, 7.479, 18.324], [-1.654, 5.507, 19.741], [-6.483, 8.038, 19.765], [-2.122, 2.434, 19.72], [-6.815, 5.001, 19.757], [-0.149, 3.715, 19.764], [-4.898, 6.308, 19.728], [-9.267, 5.126, 19.833], [-4.499, 2.585, 19.668], [1.399, 4.864, 21.101], [-3.331, 7.467, 21.047], [0.697, 1.831, 21.211], [-4.112, 4.424, 21.061], [-0.443, 6.956, 22.029], [-5.181, 9.546, 21.994], [-1.219, 3.925, 22.031], [-5.917, 6.512, 22.054], [-3.29, 3.638, 23.382], [-8.04, 6.278, 23.336], [-0.97, 1.223, 23.362], [-5.675, 3.808, 23.354], [0.331, 5.077, 23.378], [-4.429, 7.686, 23.415], [1.958, 3.365, 23.363], [-2.915, 5.906, 23.342], [-1.211, 3.942, 24.751], [-5.982, 6.519, 24.78], [-0.356, 6.988, 24.845], [-5.121, 9.6, 24.759], [0.697, 1.863, 25.469], [-4.122, 4.433, 25.622], [1.45, 4.892, 25.642], [-3.371, 7.433, 25.633], [-1.638, 5.471, 27.083], [-6.347, 8.178, 27.012], [-2.084, 2.488, 27.322], [-6.899, 4.949, 27.196], [-0.16, 3.699, 26.91], [-4.951, 6.297, 27.008], [-9.285, 5.26, 26.942], [-4.515, 2.572, 27.026]]}}], "notes_on_the_results": {"notes": ["the search could add or remove atoms at the chemical potentials given, as if from a reservoir, and the interface energy includes what that gained; had the two crystals been their only source, with pure elements left over, the same cells would give 1.80 J/m², or less if those elements reacted in turn"]}, "run_times": ["structure search with the learned potential PET-MAD, 3 runs (104 to 218 atoms): 679 to 879 s each on 16 vCPUs (AMD EPYC, Intel Xeon).", "r²SCAN relaxation in our DFT code, 3 runs (104 to 218 atoms): 176 to 1,106 s each on 16 vCPUs (Intel Xeon).", "r²SCAN single point in our DFT code (143 atoms): 1,658 s on 16 vCPUs (Intel Xeon).", "r²SCAN single point in our DFT code (104 atoms): 160 s on 16 vCPUs (Intel Xeon).", "r²SCAN single point in our DFT code (218 atoms): 513 s on 60 vCPUs (Intel Xeon)."]}